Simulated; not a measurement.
{"formula": "Hf2Fe3Zn", "space_group": "P6_3/mmc", "property": "magnetic ground state among collinear orders", "method": {"name": "r²SCAN", "program": "dft", "known_error": "On metals of V to Ni other than oxides and halides in our tests, it told rightly whether a magnet has a net moment or is an antiferromagnet in 82 of 96, made strong magnets' net moments 14% too large on average, and gave moments to 13 of 22 that have no magnetic order. Its competing phases and elements may have used any of our builds. Put on one zero, their energies agreed within 0.13 meV per atom in nine of ten, but about one magnetic run in fifty ended in another state."}, "notes": ["The moments are spins alone, and a site's is that within a sphere whose radius is about 0.4 of its atom's shortest bond.", "The values with spin–orbit coupling rest on a further run, with no atom moved and the spins started along c. All the others leave it out.", "r²SCAN puts the magnetic metals Cr, Fe and Co too low in energy beside many of their compounds, so one that has been made can seem unstable, most of all where that element is among its competing phases.", "Plain r²SCAN's moments in the antiferromagnetic metals that we tested were about right where the measured ones are large, but 1 to 2 μB too high where those are about 2 μB or less. Plain r²SCAN also gives moments, small or large, to many metals that have no magnetic order."], "caution": "Some of these results are doubtful; see the notes after them.", "values": {"magnetic_order": "antiferromagnetic", "kind_of_order_is_decided_in_this_method": true, "net_moment_μB_per_formula_unit": 0.0, "site_moments_μB": {"Hf": [0.21, -0.21], "Fe": [2.37, -2.37]}, "with_spin_orbit": {"sizes_of_spin_moments_μB": {"Hf": 0.21, "Fe": 2.37}}, "without_it_on_the_same_k_points": {"sizes_of_spin_moments_μB": {"Hf": 0.21, "Fe": 2.37}}, "list_of_orders": [{"order": "the ground state's order (spins opposed in none of the Fe–Fe pairs at 2.42 Å, none at 2.57 Å, none at 4.32 Å and all at 4.36 Å)", "energy_meV_per_magnetic_atom": -35}, {"order": "spins opposed in none of the Fe–Fe pairs at 2.42 Å, none at 2.57 Å, none at 4.32 Å and half at 4.36 Å", "energy_meV_per_magnetic_atom": -27}, {"order": "parallel spins on Fe with Hf opposed", "energy_meV_per_magnetic_atom": 0}, {"order": "spins opposed in none of the Fe–Fe pairs at 2.42 Å, 2/3 at 2.57 Å, 2/3 at 4.32 Å and 2/3 at 4.36 Å", "energy_meV_per_magnetic_atom": 63}]}, "structure": {"cell": {"a": 4.987, "c": 8.166}, "sites": [["Hf", "4f", "1/3", "2/3", 0.0626], ["Fe", "6h", 0.8292, 0.6584, 0.25], ["Zn", "2a", 0, 0, 0]], "relaxed_in": "r²SCAN", "starting_structure": "a calculated one from the Alexandria database"}, "ground_state": {"method": "r²SCAN", "program": "dft", "energy_above_hull_meV_per_atom": 59}, "notes_on_the_results": {"notes": ["By their coarse meshes of k-points, the list's energies can be several meV off.", "Spins are parallel out to 4.32 Å, and opposed in all of the Fe–Fe pairs at 4.34 Å and in 2/5 at 4.98 Å. The spins form alternating (001) layers, 4.1 Å apart.", "This is the lowest state found from 20 collinear starts. The list's distances and energies, per Fe, are from rougher runs with fewer k-points, on the structure relaxed from parallel spins. With the two compared states relaxed and with the full k-points, this state lies 37 meV per Fe below the state whose large Fe spins are parallel. The list leaves out further states, from +76 up."]}}